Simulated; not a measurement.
{"formula": "LaNbO4", "space_group": "I4_1/a", "property": "point defect", "of": {"defect": "Ti on Nb's site"}, "method": {"name": "r²SCAN supercell at one k-point, searched from several starting structures in PBEsol, relaxed in VASP, given its energies by single points in our DFT code, corrected for its size, and set against HSE06's band edges", "program": "VASP 6.6.1 for the supercells' structures, with our DFT code for their energies, our DFT code for the band edges and the permittivity, and pydefect 0.10.1 for the correction", "known_error": "Twenty-four acceptors' levels were 0.26 eV from measured ones on average, and mostly too deep; formation energies were 0.5 eV off for Schottky and Frenkel pairs, nearly all in halides, and a like calculation of neutral oxygen vacancies was 0.8 eV off. All those tests but the oxygen vacancies' had VASP's energies for the supercells, and not our DFT code's. The cells weren't relaxed again in our DFT code, which would usually change the energies only slightly."}, "notes": ["Charges from +3 to −1 were calculated, in a supercell of 60 atoms whose images lie 10.3 Å apart. There, at one mean-value k-point, away from Γ, VASP relaxed 14 defect structures with PBEsol, and then, with r²SCAN, the best at each charge that the defect held. A relaxation stops, often at its first step in the second functional, once it is predicted to gain under 4 meV more in the first or 8 meV in the second, and that gain is counted. One that runs out of steps may have up to 50 meV left. The size correction (after Kumagai and Oba) uses a static permittivity of 13.6 to 18.4 by axis.", "Where Ti has a partly filled d or f shell, its levels are less sure, since r²SCAN misplaces such a shell.", "This Ti has no valence electron left to give once the defect's charge is −1, so at +1 the further holes are on the host's atoms, some of which may have formed a new bond. Only the nearest neighbours are listed, so longer bonds may be left out. In such a compound of Nb, HSE06's gap may be too wide as well as too narrow, and the levels' depths err with it. The edges' error also passes into the formation energies of charged states, and of those with a shallow or localised carrier.", "The remaining notes are on the crystal's structure and ground state.", "In a wide-gap oxide of Ti, V, Nb, Ta, Mo or W, the gap in r²SCAN is typically 0 to 15% below the measured edge of absorption, by our tests."], "caution": "Some of these results are doubtful; see the notes after them.", "values": {"host_band_gap_eV": 5.78, "stable_charges": [2, 1, -1], "further_charges_may_be_stable": true, "transition_levels": [{"charges": "+2/+1", "above_valence_band_eV": 0.78, "below_conduction_band_eV": 5.0}, {"charges": "+1/-1", "above_valence_band_eV": 1.17, "below_conduction_band_eV": 4.6}], "formation_energy_with_fermi_level_at_valence_band_top_eV": {"+2": -0.1, "+1": null, "-1": 3.02}, "formation_energy_with_fermi_level_in_mid_gap_eV": 0.13, "growth_for_these_energies": {"favours_the_defect": "most", "chemical_potentials_from_elements_at_0_K_eV": {"Ti": -7.84, "Nb": -7.81}, "in_equilibrium_with": ["O₂ gas at 1000 K and 1 bar", "solid La₂Ti₂O₇ from the Materials Project"]}, "unpaired_electrons": {"+2": 1, "+1": null, "-1": 0}}, "structure": {"origin_choice": 2, "cell": {"a": 5.406, "c": 11.625}, "sites": [["La", "4a", 0, 0.25, 0.125], ["Nb", "4b", 0, 0.25, 0.625], ["O", "16f", 0.1609, 0.0067, 0.7109]], "relaxed_in": "r²SCAN", "starting_structure": "a calculated one from the Materials Project"}, "ground_state": {"method": "r²SCAN", "program": "our DFT code", "energy_above_hull_meV_per_atom": 0, "magnetic_order": "none"}, "notes_on_the_results": {"notes": ["Aligned by the mean electrostatic potential, HSE06's valence-band top lies 0.69 eV below r²SCAN's, and its conduction-band bottom 0.45 eV above r²SCAN's, whose gap is 4.63 eV with the supercell's settings. Unless it is said below, a deep level stays put while those edges move, so its depth changes by that edge's shift.", "The formation energies and levels are from single points in our DFT code with r²SCAN, at the same k-point, on the structures that VASP relaxed: the perfect cell's and the defect's at charges of +3, +2, +1, 0 and −1, and also as the trapped hole distorts it. The elements' energies are our DFT code's too, as the chemical potentials are. The structures, the spins, the orbitals that decide which states count and the relaxation that follows a capture are VASP's. So are r²SCAN's own gap and band edges above.", "The level (+1/−1) takes more than one electron at once, but there the charge 0 lies 0.04 eV higher with its hole self-trapped (and its self-interaction taken out), so near that a negative U isn't shown.", "At a charge of −1, it has 4 O at 1.85 Å, where Nb had 4 O at 1.87 Å. At a charge of +1, it has 4 O at 1.80 to 1.95 Å, where Nb had 4 O at 1.87 Å, and lies 0.5 Å off the site, and one O atom has moved 0.9 Å off its site. At a charge of +2, with one unpaired electron and 75% of the atoms' spin on two O, it has 4 O at 1.76 to 2.03 Å, where Nb had 4 O at 1.87 Å, and lies 0.7 Å off the site, and one O atom has moved 1.1 Å off its site.", "The following capture's numbers are only for information, and aren't settled, since one of its two states is never stable. At a charge of 0 the defect can capture an electron from the conduction-band bottom, which frees 4.64 eV. The atoms then move, by 3.1 amu^½ Å in mass-weighted distance, and give 1.13 eV to phonons, so the emission peaks at 3.51 eV. Of that relaxation, 0.39 eV is the correction for the cell's size, mostly for the ions' polarisation beyond it. The motion and its forces are only those within the cell. By the forces that set off that motion, the phonons' mean energy is 52 meV, and so the Huang–Rhys factor is 22. That makes the band 0.57 eV wide at half its height in the cold, and 0.65 eV at 300 K. The two states' parabolas cross 2.7 eV up, which is the classical barrier to capture without light. Any error in HSE06's gap passes into these energies. This capture is at the level (0/−1), 1.13 eV above the valence-band top and 4.64 eV below the conduction-band bottom. That isn't among the levels above, since the state at a charge of 0 misses being stable by 0.04 eV where it comes nearest. In that state the hole traps itself. 70% of its orbital is on one O, with 10% on another O nearby. The first O's bond to Ti, of 1.85 Å, lengthens by 0.10 Å, and its 2 bonds to La, of 2.45 to 2.47 Å, lengthen by 0.15 Å.", "With the Fermi level at the valence-band top, the formation energy is 1.89 eV at a charge of 0. By these runs that charge is never stable.", "O₂ is taken as no richer than at 1000 K and 1 bar, and all else is at 0 K. With the Fermi level near enough to the valence-band top, or less than 2.75 eV below the conduction-band bottom, its energy is below zero, so it would form until it had pushed the Fermi level back.", "With two or more holes, this defect may have a lower structure than the search found, since two O atoms can then bond, and not every pair was tried. So the values that this is likeliest to change aren't given, and the others are for the structures that were found."]}, "run_times": {"this_property": ["Our DFT code, r²SCAN single point, 8 runs: from 7 s (12 atoms, 75 k-points) to 63 s (60 atoms, 1 k-point, spin-polarised) on 4 vCPUs, summing to 5.2 min.", "Our DFT code, HSE06 single point with band energies (12 atoms, 32 k-points, bands at 4 k-points): 38 s on 16 vCPUs (AMD EPYC).", "Our DFT code, r²SCAN single point with band energies, 2 runs (12 atoms, 128 k-points): 9 s (bands at 4 k-points) and 15 s (bands at 15 k-points) on 4 vCPUs.", "Our DFT code, r²SCAN DFPT Γ-point phonons, permittivity and Born charges with their ground state (12 atoms, 75 k-points, further k-points of its own for the field's response): 29 s on 16 vCPUs (AMD EPYC).", "pydefect, finite-size charge corrections, 20 runs: 2 to 3 s each on 4 vCPUs (AMD EPYC), summing to 51 s.", "Its runs, timed or not, include those on the perfect crystal, and any on an element, but not those behind its hull of competing phases."]}}